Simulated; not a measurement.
{"formula": "RhNb5Te12", "space_group": "C2/m", "property": "Bader charges", "method": {"name": "r²SCAN+rVV10, with Bader's analysis of the density", "program": "our DFT code", "known_error": "In our tests on over 100 crystals, our DFT code's and VASP's mean charges of an element differed by 0.01 e in the median, and by about 0.3 e at most, in perchlorates, where our DFT code's match a calculation with all the electrons."}, "notes": ["Sites are numbered by element in the order of the structure's list, and are given only where an element's atoms differ by 0.05 e or more.", "A Bader charge is not an oxidation state: in a salt it's usually smaller, and in an alloy it also counts how the atoms share the space.", "Our own script averages the atoms' charges, and gives any maximum of the density on a bond between two like atoms of a non-metal or metalloid to those atoms.", "Electrons between the atoms, as in an electride, count as an atom's unless the density has a maximum there.", "The values leave out spin–orbit coupling."], "caution": "The crystal's structure or ground state is in some doubt; see the notes after the results.", "structure": {"cell": {"a": 6.317, "b": 11.158, "c": 14.03, "beta": 97.63}, "sites": [["Rh", "2a", 0, 0, 0], ["Nb", "2d", 0, 0.5, 0.5], ["Nb", "4g", 0, 0.3649, 0], ["Nb", "4h", 0, 0.1664, 0.5], ["Te", "4i", 0.1277, 0, 0.3695], ["Te", "4i", 0.2616, 0, 0.8606], ["Te", "8j", 0.1254, 0.333, 0.3688], ["Te", "8j", 0.1896, 0.1707, 0.1195]], "relaxed_in": "r²SCAN+rVV10", "starting_structure": "a calculated one from the Alexandria database"}, "values": {"mean_charges_e": {"Rh": -0.18, "Nb": 1.22, "Te": -0.49}, "charges_of_unlike_sites_e": {"Te1": -0.6, "Te2": -0.37, "Te3": -0.61, "Te4": -0.39}, "mean_basin_volumes_Å3": {"Rh": 17.6, "Nb": 15.4, "Te": 33.0}}, "ground_state": {"method": "r²SCAN+rVV10", "program": "our DFT code", "energy_above_hull_meV_per_atom": 59, "magnetic_order": "ferromagnetic", "kind_of_order_is_decided_in_this_method": false}, "notes_on_the_results": {"notes": ["The remaining notes are on the crystal's structure and ground state.", "The magnetic order is undecided, since the lowest states are too close to rank with confidence. DFT often gives a metal weak moments that the real one lacks, so this one's may not be real."]}, "run_times": {"this_property": ["Our DFT code, r²SCAN+rVV10 single point with Bader charges (18 atoms, 256 k-points, spin-polarised): 3.2 min on 16 vCPUs (Intel Xeon)."]}}